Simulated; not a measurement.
{"series": "Responses to fields and strains: ZnO with 12 Ca on cation sites, in a cell of 48 formula units, as a film", "what_changes": "the strain", "about": "These values are gathered from the members' own records, and the series may have further members that aren't given here. A pair of members is compared in the methods that have both. The methods disagree on it if two put it in opposite orders, each by more than any stated margin, and it's otherwise too close to tell if one is within that margin. Signs are counted likewise. A percentage is null where the mean size is within the margin. Agreement between methods doesn't show that they're right.", "quantities": [{"quantity": "the wurtzite phase's static permittivity along c", "methods_and_checks": ["DFT, for one domain at 0 K, from structures that the learned potential PET-MAD proposed. Each functional has its own relaxations. Against measurements, the static permittivity of stress-free cells in r²SCAN+rVV10 had errors of +12 to +18% (2 values) in ZnO and its alloys."], "members": [{"member": "-3%", "r²SCAN+rVV10": 9.12, "r²SCAN": 9.17, "PBEsol": 9.79, "LDA": 9.34}, {"member": "-2%", "r²SCAN+rVV10": 9.4, "r²SCAN": 9.44, "PBEsol": 10.04, "LDA": 9.57}, {"member": "-1%", "r²SCAN+rVV10": 9.83, "r²SCAN": 9.87, "PBEsol": 10.45, "LDA": 9.95}, {"member": "0%", "r²SCAN+rVV10": 10.34, "r²SCAN": 10.42, "PBEsol": 11.02, "LDA": 10.49}, {"member": "1%", "r²SCAN+rVV10": 10.77, "r²SCAN": 10.91, "PBEsol": 11.64, "LDA": 11.03}, {"member": "2%", "r²SCAN+rVV10": 11.09, "r²SCAN": 11.25, "PBEsol": 12.11, "LDA": 11.43}, {"member": "3%", "r²SCAN+rVV10": 11.44, "r²SCAN": 11.52, "PBEsol": 12.44, "LDA": 11.76}], "agreement": {"margin": 0.05, "all methods": {"on_each_member's_sign": {"agree": 7, "disagree": 0}, "on_each_pair's_order": {"agree": 21, "disagree": 0}}, "r²SCAN against r²SCAN+rVV10": {"on_each_member's_sign": {"agree": 7, "disagree": 0}, "on_each_pair's_order": {"agree": 21, "disagree": 0}, "mean_difference": 0.0843, "mean_absolute_difference_as_percent_of_the_mean_size": 0.8, "mean_absolute_difference_in_changes_between_members_as_percent_of_their_mean_size": 5.2}, "PBEsol against r²SCAN+rVV10": {"on_each_member's_sign": {"agree": 7, "disagree": 0}, "on_each_pair's_order": {"agree": 21, "disagree": 0}, "mean_difference": 0.786, "mean_absolute_difference_as_percent_of_the_mean_size": 7.6, "mean_absolute_difference_in_changes_between_members_as_percent_of_their_mean_size": 18.8}, "LDA against r²SCAN+rVV10": {"on_each_member's_sign": {"agree": 7, "disagree": 0}, "on_each_pair's_order": {"agree": 21, "disagree": 0}, "mean_difference": 0.226, "mean_absolute_difference_as_percent_of_the_mean_size": 2.2, "mean_absolute_difference_in_changes_between_members_as_percent_of_their_mean_size": 9.7}}}, {"quantity": "the wurtzite phase's e33, in C/m²", "methods_and_checks": ["DFT, for one domain at 0 K, from structures that the learned potential PET-MAD proposed. Each functional has its own relaxations. Against measurements, the constants e of stress-free cells in r²SCAN+rVV10 had errors of +9 to +43% (3 values) in ZnO and its alloys."], "members": [{"member": "-3%", "r²SCAN+rVV10": 1.26, "r²SCAN": 1.17, "PBEsol": 1.09, "LDA": 1.2}, {"member": "-2%", "r²SCAN+rVV10": 1.46, "r²SCAN": 1.35, "PBEsol": 1.26, "LDA": 1.39}, {"member": "-1%", "r²SCAN+rVV10": 1.68, "r²SCAN": 1.57, "PBEsol": 1.48, "LDA": 1.61}, {"member": "0%", "r²SCAN+rVV10": 1.82, "r²SCAN": 1.76, "PBEsol": 1.71, "LDA": 1.84}, {"member": "1%", "r²SCAN+rVV10": 1.88, "r²SCAN": 1.85, "PBEsol": 1.87, "LDA": 1.95}, {"member": "2%", "r²SCAN+rVV10": 1.95, "r²SCAN": 1.9, "PBEsol": 1.94, "LDA": 2.0}, {"member": "3%", "r²SCAN+rVV10": 2.09, "r²SCAN": 2.0, "PBEsol": 2.02, "LDA": 2.11}], "agreement": {"margin": 0.015, "all methods": {"on_each_member's_sign": {"agree": 7, "disagree": 0}, "on_each_pair's_order": {"agree": 21, "disagree": 0}}, "r²SCAN against r²SCAN+rVV10": {"on_each_member's_sign": {"agree": 7, "disagree": 0}, "on_each_pair's_order": {"agree": 21, "disagree": 0}, "mean_difference": -0.0771, "mean_absolute_difference_as_percent_of_the_mean_size": 4.4, "mean_absolute_difference_in_changes_between_members_as_percent_of_their_mean_size": 10.6}, "PBEsol against r²SCAN+rVV10": {"on_each_member's_sign": {"agree": 7, "disagree": 0}, "on_each_pair's_order": {"agree": 21, "disagree": 0}, "mean_difference": -0.11, "mean_absolute_difference_as_percent_of_the_mean_size": 6.3, "mean_absolute_difference_in_changes_between_members_as_percent_of_their_mean_size": 28.6}, "LDA against r²SCAN+rVV10": {"on_each_member's_sign": {"agree": 7, "disagree": 0}, "on_each_pair's_order": {"agree": 21, "disagree": 0}, "mean_difference": -0.00571, "mean_absolute_difference_as_percent_of_the_mean_size": 3.0, "mean_absolute_difference_in_changes_between_members_as_percent_of_their_mean_size": 20.2}}}, {"quantity": "the wurtzite phase's d33 with its plane clamped, in pm/V", "methods_and_checks": ["DFT, for one domain at 0 K, from structures that the learned potential PET-MAD proposed. Each functional has its own relaxations. Against measurements, the constants d of stress-free cells in r²SCAN+rVV10 had errors of +71 to +122% (2 values) in ZnO and its alloys."], "members": [{"member": "-3%", "note": "Its own record lists a doubt. The wurtzite phase's softest strain has a modulus of 20 GPa in r²SCAN+rVV10, 23 GPa in r²SCAN, 23 GPa in PBEsol and 22 GPa in LDA, so the constants d that involve it are uncertain.", "r²SCAN+rVV10": 6.86, "r²SCAN": 6.22, "PBEsol": 5.78, "LDA": 6.0}, {"member": "-2%", "r²SCAN+rVV10": 8.97, "r²SCAN": 8.06, "PBEsol": 7.45, "LDA": 7.7}, {"member": "-1%", "r²SCAN+rVV10": 11.52, "r²SCAN": 10.53, "PBEsol": 9.87, "LDA": 10.17}, {"member": "0%", "r²SCAN+rVV10": 13.4, "r²SCAN": 12.88, "PBEsol": 12.79, "LDA": 12.85}, {"member": "1%", "r²SCAN+rVV10": 14.26, "r²SCAN": 14.13, "PBEsol": 14.95, "LDA": 14.29}, {"member": "2%", "r²SCAN+rVV10": 15.4, "r²SCAN": 15.1, "PBEsol": 16.09, "LDA": 15.11}, {"member": "3%", "r²SCAN+rVV10": 18.06, "r²SCAN": 17.04, "PBEsol": 17.7, "LDA": 16.97}], "agreement": {"margin": 0.05, "all methods": {"on_each_member's_sign": {"agree": 7, "disagree": 0}, "on_each_pair's_order": {"agree": 21, "disagree": 0}}, "r²SCAN against r²SCAN+rVV10": {"on_each_member's_sign": {"agree": 7, "disagree": 0}, "on_each_pair's_order": {"agree": 21, "disagree": 0}, "mean_difference": -0.644, "mean_absolute_difference_as_percent_of_the_mean_size": 5.1, "mean_absolute_difference_in_changes_between_members_as_percent_of_their_mean_size": 9.0}, "PBEsol against r²SCAN+rVV10": {"on_each_member's_sign": {"agree": 7, "disagree": 0}, "on_each_pair's_order": {"agree": 21, "disagree": 0}, "mean_difference": -0.549, "mean_absolute_difference_as_percent_of_the_mean_size": 7.5, "mean_absolute_difference_in_changes_between_members_as_percent_of_their_mean_size": 24.7}, "LDA against r²SCAN+rVV10": {"on_each_member's_sign": {"agree": 7, "disagree": 0}, "on_each_pair's_order": {"agree": 21, "disagree": 0}, "mean_difference": -0.769, "mean_absolute_difference_as_percent_of_the_mean_size": 6.1, "mean_absolute_difference_in_changes_between_members_as_percent_of_their_mean_size": 13.5}}}, {"quantity": "the wurtzite phase's thickness coupling kt², in %", "methods_and_checks": ["DFT, for one domain at 0 K, from structures that the learned potential PET-MAD proposed. Each functional has its own relaxations. This quantity wasn't checked against measurements in ZnO."], "members": [{"member": "-3%", "r²SCAN+rVV10": 9.7, "r²SCAN": 8.2, "PBEsol": 6.7, "LDA": 8.0}, {"member": "-2%", "r²SCAN+rVV10": 13.6, "r²SCAN": 11.5, "PBEsol": 9.6, "LDA": 11.2}, {"member": "-1%", "r²SCAN+rVV10": 18.2, "r²SCAN": 15.9, "PBEsol": 13.7, "LDA": 15.7}, {"member": "0%", "r²SCAN+rVV10": 21.1, "r²SCAN": 19.7, "PBEsol": 18.3, "LDA": 20.2}, {"member": "1%", "r²SCAN+rVV10": 22.0, "r²SCAN": 21.3, "PBEsol": 21.3, "LDA": 22.2}, {"member": "2%", "r²SCAN+rVV10": 23.4, "r²SCAN": 22.3, "PBEsol": 22.5, "LDA": 23.0}, {"member": "3%", "r²SCAN+rVV10": 27.1, "r²SCAN": 25.0, "PBEsol": 24.5, "LDA": 25.5}], "agreement": {"margin": 0.15, "all methods": {"on_each_member's_sign": {"agree": 7, "disagree": 0}, "on_each_pair's_order": {"agree": 21, "disagree": 0}}, "r²SCAN against r²SCAN+rVV10": {"on_each_member's_sign": {"agree": 7, "disagree": 0}, "on_each_pair's_order": {"agree": 21, "disagree": 0}, "mean_difference": -1.6, "mean_absolute_difference_as_percent_of_the_mean_size": 8.3, "mean_absolute_difference_in_changes_between_members_as_percent_of_their_mean_size": 9.9}, "PBEsol against r²SCAN+rVV10": {"on_each_member's_sign": {"agree": 7, "disagree": 0}, "on_each_pair's_order": {"agree": 21, "disagree": 0}, "mean_difference": -2.64, "mean_absolute_difference_as_percent_of_the_mean_size": 13.7, "mean_absolute_difference_in_changes_between_members_as_percent_of_their_mean_size": 23.8}, "LDA against r²SCAN+rVV10": {"on_each_member's_sign": {"agree": 7, "disagree": 0}, "on_each_pair's_order": {"agree": 21, "disagree": 0}, "mean_difference": -1.33, "mean_absolute_difference_as_percent_of_the_mean_size": 7.2, "mean_absolute_difference_in_changes_between_members_as_percent_of_their_mean_size": 17.1}}}, {"quantity": "the wurtzite phase's C33, in GPa", "methods_and_checks": ["DFT, for one domain at 0 K, from structures that the learned potential PET-MAD proposed. Each functional has its own relaxations. Against measurements, the stiffness of stress-free cells in r²SCAN+rVV10 had errors of −19 to +14% (5 values) in ZnO and its alloys."], "members": [{"member": "-3%", "r²SCAN+rVV10": 184.0, "r²SCAN": 188.0, "PBEsol": 188.0, "LDA": 200.0}, {"member": "-2%", "r²SCAN+rVV10": 163.0, "r²SCAN": 168.0, "PBEsol": 169.0, "LDA": 180.0}, {"member": "-1%", "r²SCAN+rVV10": 146.0, "r²SCAN": 149.0, "PBEsol": 150.0, "LDA": 159.0}, {"member": "0%", "r²SCAN+rVV10": 136.0, "r²SCAN": 136.0, "PBEsol": 134.0, "LDA": 143.0}, {"member": "1%", "r²SCAN+rVV10": 132.0, "r²SCAN": 131.0, "PBEsol": 125.0, "LDA": 137.0}, {"member": "2%", "r²SCAN+rVV10": 126.0, "r²SCAN": 126.0, "PBEsol": 120.0, "LDA": 133.0}, {"member": "3%", "r²SCAN+rVV10": 116.0, "r²SCAN": 117.0, "PBEsol": 114.0, "LDA": 124.0}], "agreement": {"margin": 1.5, "all methods": {"on_each_member's_sign": {"agree": 7, "disagree": 0}, "on_each_pair's_order": {"agree": 21, "disagree": 0}}, "r²SCAN against r²SCAN+rVV10": {"on_each_member's_sign": {"agree": 7, "disagree": 0}, "on_each_pair's_order": {"agree": 21, "disagree": 0}, "mean_difference": 1.71, "mean_absolute_difference_as_percent_of_the_mean_size": 1.4, "mean_absolute_difference_in_changes_between_members_as_percent_of_their_mean_size": 9.9}, "PBEsol against r²SCAN+rVV10": {"on_each_member's_sign": {"agree": 7, "disagree": 0}, "on_each_pair's_order": {"agree": 21, "disagree": 0}, "mean_difference": -0.429, "mean_absolute_difference_as_percent_of_the_mean_size": 3.1, "mean_absolute_difference_in_changes_between_members_as_percent_of_their_mean_size": 22.3}, "LDA against r²SCAN+rVV10": {"on_each_member's_sign": {"agree": 7, "disagree": 0}, "on_each_pair's_order": {"agree": 21, "disagree": 0}, "mean_difference": 10.4, "mean_absolute_difference_as_percent_of_the_mean_size": 7.3, "mean_absolute_difference_in_changes_between_members_as_percent_of_their_mean_size": 20.5}}}]}